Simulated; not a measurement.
{"formula": "CaBi2O4", "space_group": "C2/c", "property": "point defect", "of": {"defect": "Sn on Bi's site", "site": ["Bi", "8f", 0.0844, 0.26, 0.9888]}, "method": {"name": "HSE06 supercell at one k-point, with the atoms held where r²SCAN left them after a search in PBEsol, and corrected for its size", "program": "VASP 6.6.1, with our DFT code for the band gap and the permittivities, and pydefect 0.10.1 for the correction", "known_error": "Twenty donors' levels were 0.13 eV from measured ones on average, but the eight deeper than 0.1 eV were 0.3 off and the worst 1.2; it binds localised holes less deeply than our study in r²SCAN, by up to 2 eV in the widest gaps."}, "notes": ["Only the nearest neighbours are listed, so longer bonds may be left out.", "The remaining notes are on the crystal's structure and ground state.", "With spin–orbit coupling a gap in r²SCAN is usually too narrow, so it needn't be nearer the real one than the gap without."], "caution": "Some of these results are doubtful; see the notes after them.", "structure": {"cell": {"a": 16.814, "b": 11.64, "c": 12.342, "beta": 125.02}, "sites": [["Ca", "8f", 0.0469, 0.1007, 0.4188], ["Ca", "8f", 0.2066, 0.2129, 0.3365], ["Bi", "8f", 0.0624, 0.4065, 0.4395], ["Bi", "8f", 0.0844, 0.26, 0.9888], ["Bi", "8f", 0.1472, 0.0976, 0.7683], ["Bi", "8f", 0.1911, 0.4618, 0.7844], ["O", "8f", 0.004, 0.1069, 0.9242], ["O", "8f", 0.0597, 0.3657, 0.6054], ["O", "8f", 0.0644, 0.2834, 0.1392], ["O", "8f", 0.1019, 0.062, 0.2844], ["O", "8f", 0.1452, 0.2722, 0.4532], ["O", "8f", 0.1873, 0.0826, 0.6356], ["O", "8f", 0.2002, 0.4899, 0.6216], ["O", "8f", 0.2239, 0.1844, 0.1595]], "relaxed_in": "r²SCAN", "starting_structure": "a calculated one from the Materials Project"}, "values": {"host_band_gap_eV": 3.67, "stable_charges": [1, 0, -1], "transition_levels": [{"charges": "+1/0", "above_valence_band_eV": 1.77, "below_conduction_band_eV": 1.9}, {"charges": "0/-1", "above_valence_band_eV": 1.88, "below_conduction_band_eV": 1.79}]}, "ground_state": {"method": "r²SCAN", "program": "our DFT code", "energy_above_hull_meV_per_atom": 0, "magnetic_order": "none"}, "notes_on_the_results": {"notes": ["Charges from +1 to −1 were calculated, in a supercell of 56 atoms whose images lie 10.2 Å apart. There, at one mean-value k-point, away from Γ, VASP relaxed nine defect structures with PBEsol, and then, with r²SCAN, the best at each charge that the defect held. A relaxation stops, often at its first step in the second functional, once it is predicted to gain under 4 meV more in the first or 8 meV in the second, and that gain is counted. One that runs out of steps may have up to 50 meV left. The size correction (after Kumagai and Oba) uses a static permittivity of 8 to 23 by axis. Of three sites it is on the one that is lowest at a charge of −1, by 0.04 and 0.24 eV in PBEsol. Its other charges were started only there, and on another site its levels may differ. Of the four sites that Bi has, only three were calculated.", "VASP then ran HSE06 on four of the defect's structures and on the perfect cell, with the atoms held. Those are the states that were stable in r²SCAN or might become so, and the hybrid hasn't tested any other charge. The valence-band top is the perfect cell's highest level, moved by r²SCAN's step from its k-point to the true top, and the gap of 3.7 eV is HSE06's by our DFT code. These values leave out spin–orbit coupling, which narrows the ground state's gap by 0.12 eV.", "As the Fermi level rises through the gap, the defect's charge goes from +1 to 0, then −1. (+1/0) lies 1.77 eV above the valence-band top and 1.90 eV below the conduction-band bottom. (0/−1) lies 1.88 eV above the valence-band top and 1.79 eV below the conduction-band bottom.", "Counting from the valence-band top, the study from r²SCAN's energies, in the same gap, has (+1/0) unsettled at 1.57 eV; (0/−1) at 1.81 eV. That study's energy at a charge of 0 isn't plain r²SCAN's, whose self-interaction tends to spread a carrier. The trapped hole's energy is taken from its orbital, as calculated in the same structure without that carrier.", "At a charge of −1, it has 4 O at 2.10 to 2.41 Å, where Bi had 4 O at 2.09 to 2.35 Å. At a charge of 0, with one unpaired electron and 42% of the atoms' spin on one Sn, it has 4 O at 2.02 to 2.23 Å, where Bi had 4 O at 2.09 to 2.35 Å. At a charge of +1, it has 4 O at 1.96 to 2.02 Å, where Bi had 4 O at 2.09 to 2.35 Å, and lies 0.5 Å off the site.", "With self-interaction taken out, the study in r²SCAN traps a hole 1.81 eV from the valence-band top, at a charge of 0. Methods can differ by half an eV or more on such a carrier, even on one structure.", "The charge 0 is stable by only 0.05 eV, which is within this method's error, so it may not be stable at all. In such a compound of Bi, HSE06's gap may be too wide as well as too narrow, and the levels' depths err with it.", "The remaining notes are on the crystal's structure and ground state.", "Learned potentials relaxed some other structures of this formula and put them higher, and DFT didn't calculate them, so one may still be lower.", "The ground state's band edges weren't searched for again with spin–orbit coupling, so its gap with that may be too wide.", "Without spin–orbit coupling, a wide gap in r²SCAN of an oxide of Bi is typically within about 10% of the measured edge of absorption."]}, "run_times": {"this_property": ["Our DFT code, r²SCAN single point (56 atoms, 12 k-points): 10 s on 16 vCPUs (AMD EPYC).", "Our DFT code, HSE06 single point with band energies (56 atoms, 9 k-points, bands at 1 k-point): 4.9 min on 32 vCPUs (AMD EPYC).", "Our DFT code, r²SCAN single point with band energies (56 atoms, 3×3×3 k-mesh, bands at 4 k-points): 23 s on 16 vCPUs (AMD EPYC).", "Our DFT code, r²SCAN DFPT Γ-point phonons, permittivity and Born charges with their ground state (56 atoms, 12 k-points, further k-points of its own for the field's response): 6.2 min on 16 vCPUs (AMD EPYC).", "pydefect, finite-size charge corrections, 17 runs: 2 to 3 s each on 4 vCPUs, summing to 41 s.", "Its runs, timed or not, include those on the perfect crystal, and the semilocal search for the defect's structures."]}}